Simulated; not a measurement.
{"formula": "La3CoSiS7", "space_group": "P6_3", "property": "dielectric response", "method": {"name": "r²SCAN finite displacements for the vibrations and the Born charges, by forces and Berry phases, and HSE06 perturbation theory for the electronic permittivity, at 0 K, in its magnetic order", "program": "dft", "known_error": "In our tests of this method on magnetic insulators in which HSE06 gave a value, most of them with a U, the electronic permittivity was typically 5% from the measured one (12 crystals, whose mean errors reached 10%), and the static one typically 7% (15, many measured at room temperature, whose mean errors reached 21%)."}, "notes": ["Perturbation theory here doesn't take r²SCAN with spin, so the electronic permittivity is HSE06's, on the same structure.", "The indices and the reflectance, at normal incidence, hold well below the gap and above the vibrations, and the polarisability is by Clausius and Mossotti's relation. A single permittivity is a mean over directions, and the single index and the reflectance follow from the mean electronic permittivity. The principal indices are listed lowest first, and the birefringence is their spread.", "Tensors have x along a and y in the plane of a and b, and a Born tensor is that of the atom at its site's listed position, with a row for each direction of the field. An element's sites are numbered in the structure's order.", "The listed frequencies are harmonic, at Γ and transverse, with each degenerate set given once. Stability away from Γ wasn't calculated.", "The static permittivity is for a cell that keeps its shape, so it leaves out any part from a piezoelectric strain.", "The remaining notes are on the crystal's structure and ground state.", "r²SCAN can choose the wrong magnetic order, or give one to a crystal that really has none."], "caution": "Some of these results are doubtful; see the notes after them.", "structure": {"cell": {"a": 10.337, "c": 5.759}, "sites": [["La", "6c", 0.1236, 0.3555, 0], ["Co", "2a", 0, 0, 0.2572], ["Si", "2b", "1/3", "2/3", 0.584], ["S", "2b", "1/3", "2/3", 0.2205], ["S", "6c", 0.0816, 0.2361, 0.4836], ["S", "6c", 0.1152, 0.5898, 0.7216]], "relaxed_in": "r²SCAN", "starting_structure": "a calculated one from the Materials Project"}, "values": {"static_permittivity": 16.0, "electronic_permittivity": 6.32, "ionic_permittivity": 9.72, "refractive_index": 2.51, "principal_refractive_indices": [2.508, 2.508, 2.526], "birefringence": 0.018, "reflectance_below_the_gap": 0.186, "electronic_polarisability_Å3_per_formula_unit": 40.7, "static_permittivity_tensor": [[14.5, 0, 0], [0, 14.5, 0], [0, 0, 19.1]], "electronic_permittivity_tensor": [[6.29, 0, 0], [0, 6.29, 0], [0, 0, 6.38]], "born_charges_e": [{"site": "La", "mean": 4.28, "tensor": [[3.43, -0.32, -0.33], [-0.22, 5.41, -0.56], [-0.27, -0.16, 4.01]]}, {"site": "Co", "mean": 0.08, "tensor": [[-0.13, 0, 0], [0, -0.13, 0], [0, 0, 0.49]]}, {"site": "Si", "mean": 2.94, "tensor": [[2.75, 0.25, 0], [-0.25, 2.75, 0], [0, 0, 3.33]]}, {"site": "S1", "mean": -2.17, "tensor": [[-1.91, -0.01, 0], [0.01, -1.91, 0], [0, 0, -2.69]]}, {"site": "S2", "mean": -2.32, "tensor": [[-2.67, -0.17, -0.08], [-0.25, -1.59, 0.09], [0.09, 0.12, -2.7]]}, {"site": "S3", "mean": -2.24, "tensor": [[-2.75, 0.2, 0.03], [0.36, -2.28, 0.3], [-0.08, 0.18, -1.68]]}], "infrared_active_frequencies_cm-1": [42, 55, 76, 100, 115, 126, 138, 139, 160, 166, 176, 194, 203, 224, 229, 248, 270, 284, 301, 398, 495, 552], "permittivity_that_each_adds": [0.0, 0.47, 0.11, 0.59, 0.13, 0.47, 2.21, 2.79, 0.22, 0.22, 0.33, 0.57, 0.01, 0.01, 0.0, 0.01, 0.98, 0.12, 0.07, 0.0, 0.28, 0.13], "other_optical_frequencies_cm-1": [66, 84, 89, 92, 95, 100, 117, 128, 142, 158, 163, 181, 198, 213, 217, 224, 248, 270, 274, 290, 298, 396, 514, 557], "highest_polar_longitudinal_frequency_cm-1": 571}, "ground_state": {"method": "r²SCAN", "program": "dft", "energy_above_hull_meV_per_atom": 9, "magnetic_order": "antiferromagnetic"}, "notes_on_the_results": {"notes": ["Of the 9.72 that the ions add to the mean permittivity, 2.79 comes from the vibration at 139 cm⁻¹ (kinetic energy 49% S and 46% La), 2.21 from that at 138 cm⁻¹ (56% S, 30% La and 14% Si) and 0.98 from that at 270 cm⁻¹ (90% S). The lowest vibration that adds 0.1 or more is at 55 cm⁻¹ (83% La and 15% S), and adds 0.47. The polar vibrations' mean frequency, weighted by what each adds and taken over inverse squares, is 128 cm⁻¹.", "The lowest optical vibration's kinetic energy is 89% Co, and the highest one's 62% Si and 38% S.", "Where the gap without exact exchange is narrow or closed, as it is here, HSE06's electronic permittivity can be far off.", "For comparison, the crystal was relaxed again and calculated wholly in PBEsol, with a U of 3.32 eV on Co. Its volume there is 4.0% smaller. Its gap on the k-mesh is then 1.15 eV. That gives a mean electronic permittivity of 7.71 and a static one of 16.4, with the lowest vibration at 56 cm⁻¹. That relaxation, and any run in PBEsol with phonons or Berry phases, count in this record's times, but not in its values.", "The remaining notes are on the crystal's structure and ground state.", "Without a U, the gap in r²SCAN of a compound with moments on an open d shell can be several times too narrow."]}, "run_times": {"this_property": ["r²SCAN finite-difference Γ-point phonons with their ground state (24 atoms, 112 k-points, spin-polarised): 80 min on 16 vCPUs (Intel Xeon).", "r²SCAN single point with Berry-phase polarisation, 25 runs (24 atoms, 112 k-points, spin-polarised): 54 s to 3.2 min each on 16 vCPUs, summing to 55 min.", "HSE06 single point (24 atoms, 36 k-points, spin-polarised): 5.7 min on 16 vCPUs (Intel Xeon).", "HSE06 DFPT permittivity and Born charges with their ground state (24 atoms, 36 k-points, further k-points of its own for the field's response, spin-polarised): 38 min on 32 vCPUs (Intel Xeon).", "PBEsol+U single point (24 atoms, 36 k-points, spin-polarised): 61 s on 4 vCPUs (Intel Xeon).", "PBEsol+U single point (24 atoms, 112 k-points, spin-polarised): 33 s on 16 vCPUs (Intel Xeon).", "PBEsol+U relaxation (24 atoms, 36 k-points, spin-polarised, 6 steps): 16 s on 16 vCPUs (AMD EPYC).", "PBEsol+U single point with band energies, 3 runs (24 atoms, 112 k-points, spin-polarised): from 24 s (bands at 26 k-points) to 90 s (bands at 42 k-points) on 16 vCPUs, summing to 3.4 min.", "PBEsol+U DFPT Γ-point phonons, permittivity and Born charges with their ground state (24 atoms, 54 k-points, further k-points of its own for the field's response, spin-polarised): 4.0 min on 16 vCPUs (AMD EPYC).", "Together these used 60 vCPU-hours."]}}